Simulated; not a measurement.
{"formula": "CaAu2Ge2", "space_group": "I4/mmm", "property": "plasma frequency and Fermi velocity", "method": {"name": "r²SCAN", "program": "The DFT code and BoltzTraP2 26.3.1", "known_error": "In our tests on 28 metals, its plasma frequencies missed the measured ones by 13% in the median and were mostly too high, most of all in the magnets Fe and FeSn, at 1.7 and 2.6 times the measured."}, "notes": ["BoltzTraP2 interpolated the bands from 544 irreducible k-points. The sums over the Fermi surface are at 300 K, without spin–orbit coupling. The plasma frequency is Drude's, unscreened. All electrons are taken to have one mean free path λ, which isn't calculated. Correlations that make electrons heavier are left out."], "values": {"plasma_frequency_eV": 5.84, "rms_fermi_velocity_1e5_m_per_s": 9.8, "resistivity_times_mean_free_path_1e-16_ohm_m2": 14.4, "lowest_plasma_frequency_eV": 5.24, "highest_plasma_frequency_eV": 6.87, "resistivity_times_mean_free_path_along_best_axis_1e-16_ohm_m2": 10.9, "resistivity_times_mean_free_path_along_worst_axis_1e-16_ohm_m2": 17.1}, "structure": {"cell": {"a": 4.451, "c": 10.326}, "sites": [["Ca", "2a", 0, 0, 0], ["Au", "4d", 0, 0.5, 0.25], ["Ge", "4e", 0, 0, 0.3822]], "relaxed_in": "r²SCAN", "starting_structure": "a calculated one from the Alexandria database"}, "ground_state": {"method": "r²SCAN", "program": "dft", "energy_above_hull_meV_per_atom": 39, "magnetic_order": "none"}, "notes_on_the_results": {"notes": ["The plasma frequency is 5.24 eV in the ab plane and 6.87 along c, with a root mean square of 5.84. On their own k-mesh, these sums have 0.28 states per eV and atom at the Fermi level.", "The resistivity times λ is 17.1 × 10⁻¹⁶ Ω m² in the ab plane and 10.9 along c, with a harmonic mean of 14.4.", "The remaining notes are on the crystal's structure and ground state.", "The crystal's relaxation began in space group C2/m with 5 atoms in the primitive cell, and ended within 0.03 Å of the higher symmetry of space group I4/mmm."]}, "run_times": {"this_property": ["r²SCAN single point with band energies (5 atoms, 567 k-points, bands at 216 k-points): 14 s on 4 vCPUs (AMD EPYC).", "r²SCAN single point with band energies, 2 runs (5 atoms, 567 k-points): 9 s (bands at 320 k-points) and 10 s (bands at 544 k-points) on 16 vCPUs (AMD EPYC).", "BoltzTraP2, band interpolation and Boltzmann transport, 2 runs (5 atoms, 3 bands): 11 s (216 irreducible k-points) and 11 s (544 irreducible k-points) on 4 vCPUs (AMD EPYC).", "Together these used 7.5 vCPU-minutes."]}}